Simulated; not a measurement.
{"formula": "Hf3Nb2B6", "space_group": "Cmmm", "property": "optical response and colour of a metal", "method": {"name": "r²SCAN", "program": "dft", "known_error": "In our tests on 21 metals, its reflectance near 633 nm missed the measured one by 4 percentage points in the median, but by 19 to 28 in copper, TiN and AuAl₂, and in an earlier test by 38 in VN."}, "notes": ["The spectrum is that of independent particles, without local fields or spin–orbit coupling. The free electrons' damping isn't calculated, but taken as 0.1 eV. The transitions between bands are smeared by 0.1 eV, and their lifetimes, which would smooth peaks and dips, are left out.", "A reflectance is a flat surface's at normal incidence, and the colour is that of its mirror reflection in daylight. They and ε are means over polarisations. The film is free-standing and has that mean ε, and the sunlight is AM1.5G. The sphere is far smaller than the wavelength, and a value for a range is a mean over photon energy.", "The lowest plasmon is taken as the first energy at which ε₁ rises through zero with an ε₂ under 2, or under 5 if that zero is sharp. The strongest peak of energy loss can lie far higher. Over 8 eV ε₁ often grazes zero, so the plasmon can be many eV wide, and another zero could have counted. Its energy hasn't been tested against measurement."], "structure": {"cell": {"a": 3.166, "b": 23.405, "c": 3.417}, "sites": [["Hf", "2a", 0, 0, 0], ["Hf", "4i", 0, 0.3844, 0], ["Nb", "4j", 0, 0.1962, 0.5], ["B", "4i", 0, 0.2713, 0], ["B", "4j", 0, 0.0796, 0.5], ["B", "4j", 0, 0.4609, 0.5]], "relaxed_in": "r²SCAN", "starting_structure": "a guess, made by putting other elements into another crystal's structure, and relaxing or resizing it with learned potentials"}, "values": {"unscreened_plasma_energy_of_free_electrons_eV": 4.34, "least_unscreened_plasma_energy_over_polarisations_eV": 3.0, "polarisation_of_plasmon_and_onset": "along a", "lowest_plasmon_eV": 21.66, "interband_onset_eV": null, "reflectance_percent": {"450 nm": 46, "550 nm": 45, "633 nm": 44, "650 nm": 44}, "permittivity_at_633_nm": {"ε1": 6.6, "ε2": 15}, "interband_ε2": {"0.5 eV": 41, "0.75 eV": 20, "1 eV": 17, "1.25 eV": 19, "1.5 eV": 19, "2 eV": 15, "3 eV": 15, "5 eV": 11}, "colour_CIELAB": {"L*": 73, "a*": -1, "b*": -1, "C*": 1}, "sunlight_absorbed_by_an_opaque_piece_percent": 48, "daylight_through_a_10_nm_film_percent": 27, "width_of_hyperbolic_range_eV": 0.0, "absorption_of_a_small_sphere_in_water_um2_per_um3": {"400 to 700 nm": 12, "700 to 1350 nm": 6.6}, "mean_interband_ε2_from_800_to_2500_nm": 21}, "ground_state": {"method": "r²SCAN", "program": "dft", "energy_above_hull_meV_per_atom": 5, "magnetic_order": "none"}, "notes_on_the_results": {"notes": ["The free electrons' plasma energy is 4.34 eV (5.6 along a, 3.0 along b and 4.0 along c). The plasmon is given for light polarised along a, where the crystal conducts best. That polarisation's ε₁ first rises through zero at 1.56 eV, but with an ε₂ of 12 that is too damped to count as a plasmon. The lowest zero that is sharp, or has little loss, is the plasmon at 21.66 eV.", "For light polarised along a, the ε₂ of the transitions between bands is already over 1 at 0.3 eV, the lowest energy that is looked at, so no onset is given. A clear window, in which it stays under 1 just above the plasmon, is looked for only where the plasmon lies under 5 eV.", "At 633 nm, depending on the polarisation, it reflects 41% along a, 47% along b and 44% along c, a contrast of 6 points.", "The absorption of a small sphere of it in water has no strong, clear peak between 0.5 and 5 eV, but rises to 44 μm² per μm³ by 5 eV. The sphere's plasmon needs ε₁ near −3.5 and a small ε₂.", "From 6.80 eV to 8 eV, the highest that is looked at, ε₁ is negative for one polarisation and positive for another, and that is the widest of several such stretches. But to count as hyperbolic it has to be larger in size than ε₂ in both, and no such range is 0.05 eV wide. Within that stretch it comes nearest at 7.32 eV, where ε is 1.3 + 6.6i along a, 0.00 + 7.6i along b and −1.4 + 7.8i along c."]}, "run_times": {"this_property": ["r²SCAN single point with independent-particle optics (11 atoms, 585 k-points, 129 bands, k·p interpolation between the k-points): 4.5 min on 4 vCPUs (Intel Xeon)."]}}